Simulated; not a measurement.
{"formula": "VS2", "space_group": "P6_3mc", "property": "band gap and magnetic moments under pressure", "method": {"name": "r²SCAN+rVV10, from cells of slightly less and more volume with the shape and atoms relaxed, at 0 K", "program": "dft", "known_error": "In our tests of r²SCAN on nine mostly stiff crystals without moments, the gap's dE/d ln V was on average 1.0 eV from the measured one and its dE/dP 7 meV per GPa, though a soft crystal's error per GPa can be many times that, and those tests say nothing of a magnet's slopes."}, "notes": ["Its molecules, chains or layers are only weakly bound to one another, so the modulus, and any slope per GPa, is rough.", "The remaining notes are on the crystal's structure and ground state.", "r²SCAN+rVV10 can choose the wrong magnetic order, or give one to a crystal that really has none."], "caution": "The crystal's structure or ground state is in some doubt; see the notes after the results.", "structure": {"cell": {"a": 3.176, "c": 24.196}, "sites": [["V", "2b", "1/3", "2/3", 0], ["V", "2b", "1/3", "2/3", 0.2492], ["S", "2a", 0, 0, 0.061], ["S", "2a", 0, 0, 0.4387], ["S", "2b", "1/3", "2/3", 0.6881], ["S", "2b", "1/3", "2/3", 0.8104]], "relaxed_in": "r²SCAN+rVV10", "starting_structure": "a calculated one from the Open Quantum Materials Database"}, "values": {"gap_slope_with_pressure_meV_per_GPa": null, "gap_slope_with_log_volume_eV": null, "least_direct_gap_slope_with_log_volume_eV": null, "log_moment_slope_with_log_volume": 0.46, "hydrostatic_bulk_modulus_GPa": 33.5}, "ground_state": {"method": "r²SCAN+rVV10", "program": "dft", "energy_above_hull_meV_per_atom": 13, "band_gap_eV": 0.07, "magnetic_order": "ferrimagnetic", "kind_of_order_is_decided_in_this_method": false}, "notes_on_the_results": {"notes": ["With 1% less and more volume (steps of 0.01 in ln V), and the shape and atoms relaxed, in the same magnetic order, the pressure changes by +0.35 and −0.32 GPa, which is a bulk modulus of 33.5 GPa. Each 1% of volume changes a by 0.10% and c by 0.80%.", "The r²SCAN+rVV10 gap falls under 0.05 eV, which counts as none, when squeezed, so no slope is given. From the squeezed cell to the stretched one, the conduction bands begin 0.034, 0.070 and 0.104 eV above the top of the valence bands.", "The integral of the spin density's size, which is 0.45 μB per atom, changes by −0.50% when squeezed and by +0.42% when stretched, so d ln m/d ln V is 0.46.", "The remaining notes are on the crystal's structure and ground state.", "The crystal's relaxation began in space group C222_1 with 12 atoms in the primitive cell, and didn't keep that symmetry, though it ended within 0.03 Å of some that it had lacked.", "The magnetic order is undecided, since the lowest states are too close to rank with confidence. Its opposed V moments are equal, as in an antiferromagnet, and it counts as ferrimagnetic only because no symmetry relates their sites.", "Calculated moments can open a gap as narrow as this crystal's in one that is really a metal, as r²SCAN's do in TaSe₂, though a real gap may also be wider."]}, "run_times": {"this_property": ["r²SCAN+rVV10 relaxation in a fixed cell, 9 runs (12 atoms, 512 k-points, spin-polarised): from 49 s (1 step) to 5.8 min (3 steps) on 16 vCPUs, summing to 23 min.", "r²SCAN+rVV10 single point with band energies, 3 runs (12 atoms, 512 k-points, spin-polarised): from 1.9 min to 2.3 min (both of those: bands at 614 k-points) on 16 vCPUs (Intel Xeon), summing to 6.2 min.", "Together these used 7.7 vCPU-hours."]}}